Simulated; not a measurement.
{"formula": "BaPd2Bi2", "space_group": "P2_1/m", "property": "band gap", "method": {"name": "HSE06, without phonons or spin–orbit coupling, but for the values that name the coupling", "program": "dft", "known_error": "In our tests HSE06 closed several narrow gaps, of up to 0.3 eV, and an optical one of 0.75 eV. A zero can also be false where the real crystal has a lower symmetry."}, "caution": "The crystal's structure or ground state is in some doubt; see the notes after the results.", "structure": {"cell": {"a": 4.945, "b": 4.861, "c": 10.833, "beta": 91.46}, "sites": [["Ba", "2e", 0.2395, 0.25, 0.2417], ["Pd", "2e", 0.2513, 0.25, 0.6252], ["Pd", "2e", 0.8065, 0.25, 0.0006], ["Bi", "2e", 0.2881, 0.25, 0.8807], ["Bi", "2e", 0.7469, 0.25, 0.5016]], "relaxed_in": "r²SCAN+rVV10", "starting_structure": "a calculated one from the Materials Project"}, "values": {"band_gap_eV": 0.0, "band_gap_with_spin_orbit_eV": 0.0}, "ground_state": {"method": "r²SCAN+rVV10", "program": "dft", "energy_above_hull_meV_per_atom": 0, "band_gap_eV": 0.0, "band_gap_with_spin_orbit_eV": 0.0, "magnetic_order": "none"}, "notes_on_the_results": {"notes": ["When HSE06 is made self-consistent with spin–orbit coupling, there is still no gap.", "The remaining notes are on the crystal's structure and ground state.", "Only estimates put some other structures of this formula higher, so one may still be lower. They rest partly on a stored DFT result in the DFT code's r²SCAN, shifted by a fit to the scale of the DFT code's r²SCAN+rVV10, and partly on a structure that a learned potential relaxed, and DFT didn't."]}, "run_times": {"this_property": ["HSE06 single point with band energies (10 atoms, 64 k-points, bands at 8 k-points): 3.6 min on 16 vCPUs (AMD EPYC).", "r²SCAN+SOC single point with band energies (10 atoms, 100 k-points, with a search for the band edges over many further k-points): 22 s on 16 vCPUs (AMD EPYC).", "HSE06+SOC single point with band energies (10 atoms, 64 k-points, bands at 4 k-points): 38 min on 32 vCPUs (AMD EPYC).", "r²SCAN single point (10 atoms, 40 k-points): 9 s on 4 vCPUs (AMD EPYC).", "r²SCAN single point (10 atoms, 360 k-points): 11 s on 16 vCPUs (AMD EPYC).", "r²SCAN single point with band energies (10 atoms, 168 k-points, bands at 244 k-points): 13 s on 16 vCPUs (AMD EPYC).", "Together these used 21 vCPU-hours."]}}